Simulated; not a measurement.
{"fragment": "C2", "formula": "C2", "covered_by": "Si*, 14 in the cell, or 14.4 a nm²", "face": "CsCl-type RuSi(110)", "about": "Part of a network of reactions for the thermal atomic layer deposition of RuSi on itself. The slab was cut from the crystal at rev-vdW-DF2's lattice (a = 2.931 Å), and is 6.3 Å thick, with its lowest 50% of atoms held and Ru and Si outermost. In rev-vdW-DF2 it had the lowest surface energy of 8 endings of 5 low-index faces that aren't polar, each in its smallest cell, at chemical potentials midway between those of the film's equilibria with its two neighbouring solids. In rev-vdW-DF2's tests of this slab with Cl, CO and an adatom, a finer k-mesh than the energies' moved an energy of adsorption by up to 0.03 eV (1.5%), a wider cell (where the site was the same) by 0.02 eV (1.1%), and more held layers by 0.04 eV (2.2%), where the percentages are of those energies' mean size. The film is taken to be this form of the crystal, though it may grow in another, or be amorphous.", "method": "Plane-wave PAW DFT in our DFT code. rev-vdW-DF2 made the structures and vibrations, from starts that learned potentials proposed, and r²SCAN+rVV10, optB88-vdW and RPBE are single points on those structures. optB88-vdW is close kin to rev-vdW-DF2, so their agreement shows little. RPBE has no dispersion, so it binds large fragments too weakly, to the slab and to each other. A star marks what is adsorbed. Energies are electronic, with no zero-point energy unless they say so. PET-MAD ran with D3 dispersion. The slab is Ru32Si32, with its lowest 32 atoms held, in a cell of 0.97 nm² by 22.5 Å, with a dipole correction. Its k-mesh is 2×2 shifted for structures and 3×3 for energies, which are extrapolated from a Gaussian smearing of 0.2 eV. Each energy had a search for lower electronic states. rev-vdW-DF2's also tested for a magnet, and the other methods have spin only where it found one. In a bond or a structure the slab's atoms are marked (s) and the layer's (l), and z is from the slab's highest atom under the layer alone. Atoms count as bonded within 1.22 times the sum of their covalent radii plus 0.1 Å, and hollows of different stacking aren't told apart. Wavenumbers are with the slab held still, so by the reduced mass the stretch of a bond to one of its atoms is too low, by up to about half where that atom is much the lighter. The layer is held still too, so the stretch of a heavy atom's bond to one of its light atoms can be several times too low. The layer serves as the surface. Its atoms stay near their places in the lowest arrangement found in which all touch the slab, and none of the slab's moves by over about 1.8 Å. Each energy is taken against that layer alone. Whatever the equation names is added to the whole layer. Whether such a layer would form, or last at a process's temperature, isn't tested here.", "the_layer_alone_in_rev-vdW-DF2": {"copies_by_their_bonds": {"Si to 1 Ru and 1 Si": 10, "Si to 2 Ru and 1 Si": 4}, "contacts_of_bonding_length_between_copies": {"Si–Si": 22}}, "known_errors": ["Against 9 binding energies of H, O and small molecules on Ru, Rh and Ir, derived from measurements, the mean absolute error was 0.33 eV (29% of the mean size) in rev-vdW-DF2, 0.49 (43%) in r²SCAN+rVV10, 0.33 (29%) in optB88-vdW and 0.29 (25%) in RPBE. In rev-vdW-DF2, all of them were too strong. RPBE's error is mostly that of NH₃ and two alkanes, which it binds too weakly or not at all. In rev-vdW-DF2, 7 differences between them of over 0.2 eV (0.61 on average) were 25% off, and 100% had the right sign. So rev-vdW-DF2 missed our pass mark (0.2 eV and 25%, with differences under 50% off and 85% right in sign). Trends between faces are barely tested. No measured case had a halogen, a precursor or a large ligand, or was on Mo or a compound.", "No measured case had B, Si, P, a bare cluster or a C–C scission, and the error in an energy of formation grows with each atom.", "That check is of clean faces. Among spectators only two values were checked, water's binding among O on Ru and CO's barrier to burning among O on Rh (with 0.44 of a layer, against the measured 0.5), and the mean absolute error was 0.18 eV (20% of the mean size) in rev-vdW-DF2, 0.33 (37%) in r²SCAN+rVV10, 0.18 (21%) in optB88-vdW and 0.27 (30%) in RPBE. These are too few for a pass.", "A lower arrangement may exist. A fragment that is no step's reactant has seldom had such a start.", "Of 161 random states and tops on covered faces, a search twice as long from another seed found one lower by over 0.1 eV for 29 (18%), by 1.12 eV at most, and only a higher one for 25. It found one for 1 of the 2 that had none.", "In 14 random cases with no spin in the narrower cells, VASP's r²SCAN+rVV10 gave the saddles' heights over their two ends within 0.008 eV of this program's on average (1.0% of their mean size), and 0.04 eV at worst."], "search": "The learned potential PET-MAD relaxed 40 starts, and then 16 changes to the lowest. Another learned potential relaxed the lowest again, with more starts. DFT relaxed 3 of the proposed structures.", "reaction": "2 CH4(g) → C2* + 4 H2(g)", "its_energy_eV": {"covered": {"rev-vdW-DF2": 4.01, "r²SCAN+rVV10": 4.35, "optB88-vdW": 3.91, "RPBE": 4.74, "range": "0.83 eV, 20% of their mean size (0.44 eV without RPBE)", "signs": "agree"}, "clean": {"rev-vdW-DF2": 4.33, "r²SCAN+rVV10": 4.77, "optB88-vdW": 4.23, "RPBE": 4.92}}, "rise_from_the_clean_face_eV": {"rev-vdW-DF2": -0.31, "r²SCAN+rVV10": -0.42, "optB88-vdW": -0.32, "RPBE": -0.19, "range": "0.23 eV, 74% of their mean size (0.11 eV without RPBE)", "signs": "agree"}, "in_rev-vdW-DF2": {"bonded": "C to 2 Si (×2)", "bonded_on_the_clean_face": "C to 2 Ru and 1 Si (×2)", "bonds_to_the_slab_Å": {"C1–Si(l)": [1.84, 1.87], "C2–Si(l)": [1.82, 1.92]}, "own_bonds_Å": {"C1–C2": 1.38}, "bader_charge_e": -2.83, "bader_charges_e": {"C1": -1.44, "C2": -1.4}, "work_function_eV": {"the_layer_alone": 4.31, "with_it": 4.37}, "wavenumbers_cm-1": "348 379 536 633 754 1305", "structure_Å": "C1 0.00 0.00 2.77; C2 -0.73 -1.16 2.91; Si(l) -1.14 1.25 1.97; Si(l) 1.80 0.19 2.46; Si(l) -0.24 -2.81 2.34; Si(l) -2.43 -0.95 2.05"}, "run_times": ["a search for a fragment's layers with the learned potential PET-MAD (84 atoms): 1,604 s on 16 vCPUs (AMD EPYC).", "anneals by molecular dynamics, and relaxations with a learned potential, and not DFT (78 atoms): 102 s on one shared H100.", "relaxations with a learned potential, and not DFT, 2 runs (78 to 80 atoms): 2 to 9 s each on one shared H100.", "rev-vdW-DF2 relaxation of a slab in our DFT code, 8 runs (78 to 80 atoms): 49 to 500 s each on 16 vCPUs (AMD EPYC, Intel Xeon).", "rev-vdW-DF2 single point on a slab in our DFT code, with a search for lower electronic states, 3 runs (78 to 80 atoms): 16 to 266 s each on 16 vCPUs (AMD EPYC, Intel Xeon).", "a search for a fragment's poses with the learned potential PET-MAD (80 atoms): 149 s on 16 vCPUs (AMD EPYC).", "r²SCAN+rVV10 single point on a slab in our DFT code, with a search for lower electronic states, 2 runs (78 to 80 atoms): 90 to 140 s each on 16 vCPUs (AMD EPYC).", "optB88-vdW single point on a slab in our DFT code, with a search for lower electronic states, 2 runs (78 to 80 atoms): 36 to 53 s each on 16 vCPUs (AMD EPYC, Intel Xeon).", "RPBE single point on a slab in our DFT code, with a search for lower electronic states, 2 runs (78 to 80 atoms): 30 to 33 s each on 16 vCPUs (AMD EPYC).", "rev-vdW-DF2 force constants of an adsorbate by finite differences in our DFT code (80 atoms): 272 s on 16 vCPUs (Intel Xeon)."]}